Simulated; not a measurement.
{"formula": "CaB3O5(OH)", "space_group": "Pna2_1", "property": "surface energy and band edges", "of": {"face": "(0 1 0)", "termination": "OH, with O at 0.19 Å beneath it as cut"}, "method": {"name": "r²SCAN on a slab, with HSE06 for the band edges that are marked so", "program": "dft", "known_error": "In our tests on ten faces, ionisation energies were on average 0.4 eV off in HSE06 and 0.8 in r²SCAN, and up to 1.1 and 1.7 too low (MgO), and seven faces' affinities 0.3 and 0.4 eV off on average, and up to 0.9 and 1.2; the surface energy is untested."}, "notes": ["The cut parts groups that share a corner in the crystal, and leaves the bridging O on only one of them. Such a face may bond again in a way that wasn't found, and lie much lower.", "The band edges are the crystal's own, and leave out the face's states in the gap.", "The cut breaks 6.8 Ca–O (2.35 to 2.48 Å) and 3.4 B–O (1.47 Å) bonds per nm², besides 3.4 H···O (1.98 Å) hydrogen bonds, for the two new faces together.", "The slab is bare and stoichiometric. A learned potential (PET-OMat) chose its cut and starting positions, from which r²SCAN relaxed it, with its middle held. A reconstruction may have been missed.", "The remaining notes are on the crystal's structure and ground state.", "The gap in r²SCAN is typically 20 to 30% too narrow, by our tests."], "caution": "Some of these results are doubtful; see the notes after them.", "structure": {"cell": {"a": 13.479, "b": 6.949, "c": 4.387}, "sites": [["Ca", "4a", 0.0949, 0.205, 0], ["H", "4a", 0.0462, 0.483, 0.4731], ["B", "4a", 0.0716, 0.7128, 0.0333], ["B", "4a", 0.1439, 0.8444, 0.5529], ["B", "4a", 0.2309, 0.5946, 0.8373], ["O", "4a", 0.0319, 0.3463, 0.4561], ["O", "4a", 0.0699, 0.7551, 0.3569], ["O", "4a", 0.0966, 0.8801, 0.848], ["O", "4a", 0.1429, 0.5497, 0.9753], ["O", "4a", 0.1774, 0.0278, 0.4202], ["O", "4a", 0.2325, 0.7216, 0.5982]], "relaxed_in": "r²SCAN", "starting_structure": "a calculated one from the Materials Project", "slab": {"atoms": 132, "thickness_A": 20.8, "surface_cell": {"a": 4.39, "b": 13.48, "gamma": 90.0}}}, "values": {"surface_energy_J_per_m2": 0.82, "ionisation_energy_eV": 7.34, "electron_affinity_eV": 1.05, "ionisation_energy_hse06_eV": 8.21, "electron_affinity_hse06_eV": 0.66, "gap_at_face_eV": 4.81, "filled_surface_states_above_valence_top_eV": 1.15, "empty_surface_states_below_conduction_bottom_eV": 0.33, "tensile_surface_stress_averaged_over_directions_N_per_m": 0.0, "outer_atoms_move_out_from_slab_middle_A": {"O": -0.25, "H": 0.18}}, "ground_state": {"method": "r²SCAN", "program": "dft", "energy_above_hull_meV_per_atom": 0, "magnetic_order": "none"}, "notes_on_the_results": {"notes": ["The lowest of the face's empty states lies only 1.38 eV under the vacuum level, and so may reach well outside the face.", "The face's states suggest that broken B–O bonds are left dangling, and a face that rebonds can have a far lower energy and other band edges.", "The gap is wider than any in our tests, so the band edges may be off by more than in those."]}, "run_times": {"this_property": ["The learned potential PET-OMat, first guess at the structure, which DFT may not use (44 atoms): 20 s on 4 vCPUs (Intel Xeon).", "The learned potential PET-OMat, screening and relaxations of candidate slabs, 4 runs: from 2.7 min (at most 128 atoms, 1 face) to 15 min (at most 200 atoms, 9 faces) on 16 vCPUs, summing to 29 min.", "r²SCAN relaxation in a fixed cell, 6 runs (cell with vacuum): from 22 s (44 atoms, 12 k-points, 7 steps) to 86 s (132 atoms, 8 k-points, 9 steps) on 16 vCPUs, summing to 5.5 min.", "r²SCAN single point, 8 runs (cell with vacuum): from 12 s (88 atoms, 3 k-points) to 61 s (132 atoms, 10 k-points) on 16 vCPUs (AMD EPYC), summing to 4.0 min.", "r²SCAN single point, 4 runs (44 atoms): from 21 s (30 k-points) to 35 s (40 k-points) on 4 vCPUs, summing to 1.7 min.", "r²SCAN single point with band energies, 3 runs (cell with vacuum): from 72 s (88 atoms, 15 k-points, bands at 26 k-points) to 2.5 min (132 atoms, 10 k-points, bands at 21 k-points) on 16 vCPUs (AMD EPYC), summing to 6.3 min.", "r²SCAN single point with band energies, 2 runs (44 atoms, bands at 1 k-point): 18 s (18 k-points) and 23 s (30 k-points) on 4 vCPUs (AMD EPYC).", "HSE06 single point with band energies (44 atoms, 18 k-points, bands at 1 k-point): 34 s on 16 vCPUs (AMD EPYC).", "HSE06 single point, 3 runs (cell with vacuum): from 32 s (44 atoms, 6 k-points) to 65 s (88 atoms, 3 k-points) on 16 vCPUs (AMD EPYC), summing to 2.4 min.", "Together these used 13 vCPU-hours.", "These runs were for 3 cuts of its faces together."]}}